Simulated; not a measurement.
{"formula": "SrCo4As12", "space_group": "Im-3", "property": "relaxed structure and formation energy", "method": {"name": "r²SCAN", "program": "dft", "known_error": "On magnetic metals in our tests, it missed measured formation enthalpies by 0.08 eV per atom and volumes by 2% on average. Its competing phases and elements may have used any of our builds. Put on one zero, their energies agreed within 0.13 meV per atom in nine of ten, but about one magnetic run in fifty ended in another state."}, "notes": ["A learned potential took the relaxation's first steps, and DFT finished it. No distortion of lower symmetry was looked for, except any that an order of spins or orbitals brings, so the crystal may be unstable against one.", "The hull is built from a list of measured and predicted phases of these elements, in the same method. Most of those were relaxed by a learned potential and then loosely by DFT, which in a few left the potential's cell as it was.", "In our tests the cohesive energies of 22 transition metals missed by 0.4 eV per atom on average, and a compound carries its elements' errors in proportion.", "The states at the Fermi level are averaged over about 0.1 eV.", "Our list of phases has no other structure of this formula, so none was compared.", "r²SCAN puts the magnetic metals Cr, Fe and Co too low in energy beside many of their compounds, so one that has been made can seem unstable, most of all where that element is among its competing phases. In our tests, the formation energies of CoSb, Co₂P, Zr₂Co, HfCo₂, FeGe, FeSi and Cr₃Si lay about 0.1 to 0.2 eV per atom above measured ones, but those of Pt's alloys with Cr or Fe (CrPt₃, FePt, FePt₃ and Fe₃Pt) lay about as far below.", "r²SCAN can give a metal moments that are too large, or that the real one lacks, and can choose the wrong order."], "values": {"formation_energy_eV_per_atom": -0.351, "energy_above_hull_meV_per_atom": 51, "cohesive_energy_eV_per_atom": 3.59, "band_gap_eV": 0.0, "states_at_fermi_level_per_eV_per_atom": 0.33, "unenhanced_sommerfeld_coefficient_mJ_per_K2_per_mol_of_atoms": 0.79, "density_g_per_cm3": 7.01, "volume_Å3_per_atom": 17.04, "magnetic_order": "ferromagnetic", "kind_of_order_is_decided_in_this_method": true, "net_moment_μB_per_formula_unit": 2.0, "dimensions_of_bonding": 3, "is_polar": false, "nearest_neighbours_Å": {"Co–As": 2.38, "Sr–As": 3.16}, "neighbours": {"Sr": "12 As at 3.16 Å [distorted SrAs₁₂ icosahedron]", "Co": "6 As at 2.38 Å [CoAs₆ octahedron, angles 83 to 97°]", "As": "2 Co at 2.38 Å, 2 As at 2.55 and 2.56 Å and 1 Sr at 3.16 Å"}, "shortest_distances_of_other_pairs_Å": {"Sr–Co": 3.61}, "lowest_mixture_of_other_formulas": [{"formula": "CoAs3", "space_group": "Im-3", "share_of_atoms": 0.627, "formation_energy_eV_per_atom": -0.285, "structure_is_from": "the Materials Project"}, {"formula": "CoAs2", "space_group": "P2_1/c", "share_of_atoms": 0.235, "formation_energy_eV_per_atom": -0.277, "structure_is_from": "the Materials Project"}, {"formula": "Sr3As4", "space_group": "Fdd2", "share_of_atoms": 0.137, "formation_energy_eV_per_atom": -1.151, "structure_is_from": "the Materials Project"}], "energy_above_that_mixture_meV_per_atom": 51}, "structure": {"cell": {"a": 8.336}, "sites": [["Sr", "2a", 0, 0, 0], ["Co", "8c", 0.25, 0.25, 0.25], ["As", "24g", 0, 0.1537, 0.347]], "relaxed_in": "r²SCAN", "before_relaxation": {"source": "a calculated one from the Alexandria database", "space_group": "Im-3", "cell": {"a": 8.395}, "sites": [["Sr", "2a", 0, 0, 0], ["Co", "8c", 0.25, 0.25, 0.25], ["As", "24g", 0, 0.1556, 0.3461]]}}, "notes_on_the_results": {"notes": ["Through its 12 As, Sr shares faces with 8 Co. Through its 6 As, Co shares faces with 2 Sr, and corners with 6 Co (Co–As–Co 123°).", "The formation energy is relative to fcc Sr (ferromagnetic in r²SCAN, unlike the real metal; the moments lower that metal by about 8 meV per Sr atom), ferromagnetic fcc Co (lower in r²SCAN than its usual form) and black As (not its usual form).", "The relaxed crystal is itself among the listed phases, one from Alexandria."]}, "run_times": {"relaxation_and_ground_state": ["The learned potential PET-OMat, first guess at the structure, which DFT may not use (17 atoms): 13 s on 4 vCPUs (Intel Xeon).", "r²SCAN single point, 4 runs (17 atoms): from 11 s (5×5×5 k-mesh, light settings) to 21 s (108 k-points, spin-polarised, light settings) on 4 vCPUs (AMD EPYC), summing to 73 s.", "r²SCAN single point, 8 runs: from 10 s (17 atoms, 6×6×6 k-mesh, spin-polarised, light settings) to 2.9 min (34 atoms, 256 k-points, spin-polarised) on 16 vCPUs (AMD EPYC), summing to 5.7 min.", "r²SCAN relaxation, 4 runs (5 steps): from 8 s (17 atoms, 5×5×5 k-mesh) to 2.5 min (34 atoms, 75 k-points, spin-polarised) on 16 vCPUs (AMD EPYC), summing to 5.2 min.", "r²SCAN single point (17 atoms, 5×5×5 k-mesh, spin-polarised, light settings): 77 s on 16 vCPUs (AMD EPYC).", "r²SCAN single point with band energies, 3 runs (17 atoms, 8×8×8 k-mesh, spin-polarised): from 19 s (bands at 19 k-points) to 29 s (bands at 59 k-points) on 16 vCPUs (AMD EPYC), summing to 71 s.", "Together these used 3.7 vCPU-hours."]}}